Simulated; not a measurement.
{"formula": "CsSrCl3", "space_group": "Pm-3m", "property": "Bader charges", "method": {"name": "r²SCAN+rVV10, with Bader's analysis of the density", "program": "our DFT code", "known_error": "In our tests on over 100 crystals, our DFT code's and VASP's mean charges of an element differed by 0.01 e in the median, and by about 0.3 e at most, in perchlorates, where our DFT code's match a calculation with all the electrons."}, "notes": ["A Bader charge is not an oxidation state: in a salt it's usually smaller, and in an alloy it also counts how the atoms share the space.", "Our own script averages the atoms' charges, and gives any maximum of the density on a bond between two like atoms of a non-metal or metalloid to those atoms.", "The remaining notes are on the crystal's structure and ground state.", "The gap of a halide in r²SCAN+rVV10 is typically 25 to 35% too narrow, by our tests."], "caution": "The crystal's structure or ground state is in some doubt; see the notes after the results.", "values": {"mean_charges_e": {"Cs": 0.9, "Sr": 1.61, "Cl": -0.84}, "mean_basin_volumes_Å3": {"Cs": 43.5, "Sr": 17.7, "Cl": 38.2}}, "structure": {"cell": {"a": 5.624}, "sites": [["Cs", "1a", 0, 0, 0], ["Sr", "1b", 0.5, 0.5, 0.5], ["Cl", "3c", 0, 0.5, 0.5]], "relaxed_in": "r²SCAN+rVV10", "starting_structure": "a calculated one from the Materials Cloud three-dimensional crystals database, as copied in the data set Massive Atomic Diversity"}, "ground_state": {"method": "r²SCAN+rVV10", "program": "our DFT code", "energy_above_hull_meV_per_atom": 36, "magnetic_order": "none"}, "notes_on_the_results": {"notes": ["The remaining notes are on the crystal's structure and ground state.", "Another structure of this formula, one from the Materials Project in space group Pnma, lies 17 meV per atom below the crystal."]}, "run_times": {"this_property": ["Our DFT code, r²SCAN+rVV10 single point with Bader charges (5 atoms, 256 k-points): 7 s on 4 vCPUs (AMD EPYC)."]}}